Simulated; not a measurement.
{"material": "amorphous Zr₅₁Al₂₈Si₂₁", "nominal_atomic_percent": {"Al": 28.0, "Si": 21.0, "Zr": 51.0}, "how_its_cells_were_made": "The learned potential PET-MAD-S 1.6 cooled 6 melts of about 100 atoms (starting temperature 2400 to 2800 K) at 26 to 31 K/ps, with its pressure corrected to DFT's, to 45% of their starting temperature, and then to 300 K in a few ps. VASP, in r²SCAN at one k-point, without spin, then relaxed each glass's atoms and volume at 0 K. So fast a quench leaves more disorder than a real glass has, and the composition may really crystallise or unmix.", "cell": "Number 5 of 6. One cell's values scatter about the glass's.", "atoms_in_the_cell": {"Al": 28, "Si": 21, "Zr": 51}, "structure": {"method": "A learned potential's quench, relaxed in r²SCAN by VASP.", "cubic_cell_side_angstrom": 12.443, "positions_angstrom": {"Al": [[1.53, 11.24, 11.07], [8.1, 6.21, 0.62], [2.5, 1.45, 12.39], [8.9, 0.93, 12.19], [10.39, 9.22, 1.42], [12.41, 10.5, 2.26], [2.54, 9.02, 1.76], [8.93, 4.25, 5.58], [2.31, 0.93, 9.63], [3.43, 10.52, 6.39], [9.88, 2.41, 3.69], [0.2, 3.06, 3.92], [4.8, 0.31, 3.33], [5.78, 7.61, 12.26], [1.27, 3.44, 6.46], [2.28, 3.34, 2.09], [0.31, 1.47, 1.36], [11.55, 4.92, 9.84], [8.19, 9.04, 8.69], [6.51, 0.42, 10.92], [5.55, 5.07, 0.81], [7.33, 11.56, 4.09], [0.49, 2.79, 8.78], [6.28, 6.5, 5.14], [6.62, 11.36, 8.54], [3.05, 7.94, 8.83], [4.21, 11.88, 11.82], [8.06, 1.58, 5.86]], "Si": [[5.81, 2.47, 3.94], [9.81, 6.84, 8.89], [0.26, 1.41, 11.22], [9.96, 0.16, 4.81], [9.52, 1.14, 8.21], [7.35, 8.92, 4.57], [9.36, 4.84, 11.19], [7.81, 2.01, 1.83], [8.77, 10.86, 0.04], [11.32, 7.48, 5.13], [5.29, 8.17, 9.69], [2.86, 7.42, 3.49], [4.89, 9.89, 1.08], [0.78, 7.57, 6.9], [3.46, 4.78, 6.2], [0.25, 4.83, 1.84], [2.74, 12.0, 4.47], [6.13, 4.1, 9.22], [1.74, 6.61, 11.17], [11.79, 11.43, 6.28], [11.6, 10.1, 10.08]], "Zr": [[9.6, 12.25, 2.22], [4.39, 4.9, 3.64], [3.1, 2.33, 4.67], [5.27, 6.18, 7.79], [6.15, 3.67, 6.24], [6.97, 1.67, 8.53], [12.42, 7.53, 9.55], [7.54, 9.35, 1.81], [0.4, 8.9, 12.29], [7.37, 6.5, 10.12], [7.47, 4.47, 2.98], [10.21, 9.87, 4.31], [9.14, 11.5, 9.87], [1.26, 10.05, 8.19], [10.34, 3.14, 0.99], [11.92, 0.05, 8.91], [9.02, 7.22, 3.18], [6.51, 12.13, 1.22], [9.62, 8.54, 11.18], [8.68, 7.21, 6.37], [11.27, 6.26, 0.13], [11.41, 5.44, 7.06], [11.12, 2.1, 6.36], [2.57, 11.8, 1.77], [0.01, 0.26, 3.87], [4.55, 2.46, 10.75], [1.25, 5.67, 4.72], [1.91, 5.4, 8.44], [3.75, 2.87, 8.05], [1.13, 9.6, 4.87], [10.74, 5.15, 3.68], [4.88, 2.39, 1.36], [5.39, 0.33, 6.17], [7.27, 3.27, 11.71], [3.98, 11.03, 9.08], [4.66, 9.97, 3.87], [2.68, 6.13, 1.13], [5.46, 7.37, 2.58], [1.67, 0.45, 6.81], [8.79, 4.2, 8.42], [5.88, 9.14, 6.93], [10.91, 9.08, 7.52], [11.32, 11.77, 12.24], [4.25, 5.68, 10.66], [3.32, 9.0, 11.45], [1.23, 3.9, 11.64], [8.73, 11.27, 6.77], [3.44, 7.64, 6.0], [6.5, 10.05, 11.09], [10.38, 2.4, 10.36], [0.05, 7.58, 2.63]]}}, "density": {"method": "The volume that VASP's r²SCAN gave after the learned potential's quench.", "known_error": "Against 31 measured amorphous metals it was 3% high on average, and its root-mean-square error in a change was 9%.", "g_per_cm3": 5.17}, "resistivity": {"method": "Calculated by the Kubo–Greenwood formula, in r²SCAN without spin, by our plane-wave PAW DFT code, at 500 eV on a shifted 3×3×3 mesh. The formula's delta function is broadened to a half-width of 0.1 eV at 1/e of its height. The conductivity is averaged over the axes. The structure is VASP's relaxed one, with no thermal motion, so the temperature enters only by the Fermi function. Spin–orbit coupling, localisation beyond the cell, and a real sample's impurities, voids and surfaces are left out.", "known_error": "It narrowly missed our bar on 93 measured amorphous metals with under 40% of Mn, Fe and Co. It was about 10% low on average, and the root-mean-square error of the logarithm was 26% (32% among films), against 53% for one constant. By a split made afterwards, the 71 that are based on transition metals give 21% against 28%, with 83% of clearly different pairs in the right order, where our bar is 85%. All ten that measure over 300 µΩ cm came out at 0.4 to 0.7 of that. Only one of the 93 held nitrogen, and none was a boride or phosphide of an early transition metal.", "cautions": ["Some of these results are doubtful; see the notes after them."], "at_300_k_microohm_cm": 220.0, "at_other_broadenings_microohm_cm": {"0.05 eV": 241.0, "0.2 eV": 212.0, "0.4 eV": 200.0}, "notes_on_the_results": {"cautions": ["In this cell, the program found no broadening at which the conductivity is level at 300 K.", "The ten checked alloys that were calculated at over 200 µΩ cm came out at 0.5 to 1.4 of their measured values, and mostly too low."]}}, "density_of_states": {"method": "Our sums over the same levels, in r²SCAN without spin, by our plane-wave PAW DFT code, each broadened by exp(−x²/s²) with s = 0.15 eV, and counting both spins.", "known_error": "It wasn't checked against measurements. A measured Sommerfeld coefficient is larger than the bare one, by the electrons' coupling to vibrations and spins.", "at_the_fermi_level_per_ev_and_atom": 0.59}, "run_times": ["r²SCAN ground state and Kubo–Greenwood sums in our DFT code (100 atoms): 146 s on 16 vCPUs (AMD EPYC)."]}